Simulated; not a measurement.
{"formula": "BaMoO4", "space_group": "I4_1/a", "property": "quasiparticle band gap", "method": {"name": "G₀W₀ from r²SCAN, without phonons or spin–orbit coupling, but for the values that name the coupling", "program": "dft", "known_error": "In our tests on 47 oxides of early transition metals, G₀W₀ from r²SCAN was nearly always too wide: by 0.3 eV on average against ten band gaps, and by 1.2 against 37 edges of absorption. With Ti, V or Cr that is probably partly because our basis is incomplete."}, "notes": ["For the gap with spin–orbit coupling, each band edge is moved as the coupling moves it in r²SCAN.", "Excitons absorb light below this gap: by some tens of meV in a covalent semiconductor, by up to several tenths of an eV in an oxide, and by 1 to 4 eV where molecular ions or separate groups, such as NO₂⁻ or VO₄³⁻, hold them.", "The DFT code gives the quasiparticle levels, and our own scripts extrapolate them in plane waves and k-points and interpolate them onto a denser mesh of k-points."], "caution": "Some of these results are doubtful; see the notes after them.", "values": {"band_gap_eV": 6.61, "gap_type": "direct, or nearly so", "valence_top_at": "Γ", "conduction_bottom_at": "Γ", "least_direct_gap_eV": 6.61, "numerical_error_eV": 0.06, "quasiparticle_weight_at_valence_top": 0.76, "quasiparticle_weight_at_conduction_bottom": 0.8, "gap_between_the_same_states_in_r²SCAN_eV": 4.51, "gap_between_the_same_states_with_bare_exchange_eV": 14.8, "band_gap_with_spin_orbit_eV": 6.6, "least_direct_gap_with_spin_orbit_eV": 6.6}, "measured": ["Measured: optical gap 4.47 eV (scheelite, powder, ball-milled 30 min at 850 rpm, crystallite size 27 nm, UV-Vis absorption).", "Measured: optical gap 4.5 eV (scheelite, powder, ball-milled 5 h at 500 rpm, crystallite size 24 nm, UV-Vis absorption).", "Measured: optical gap 4.3 eV (scheelite, powder, solid-state synthesis at 900 C, crystallite size 154 nm, UV-Vis absorption).", "Measured: optical gap 4.43 eV (at an unstated temperature, by optical absorption, on a single crystal)."], "structure": {"origin_choice": 2, "cell": {"a": 5.615, "c": 12.761}, "sites": [["Ba", "4a", 0, 0.25, 0.125], ["Mo", "4b", 0, 0.25, 0.625], ["O", "16f", 0.1209, 0.0177, 0.7025]], "relaxed_in": "r²SCAN", "starting_structure": "a measured one from the Crystallography Open Database"}, "ground_state": {"method": "r²SCAN", "program": "dft", "energy_above_hull_meV_per_atom": 0, "band_gap_eV": 4.51, "magnetic_order": "none"}, "notes_on_the_results": {"notes": ["Other k-points, in another valley or along a flat band, lie so near an edge in energy that whether the gap is direct is too close to tell.", "On 32 k-points, with the screening and the empty bands cut off at 100 eV, G₀W₀'s gap is an unconverged 6.51 eV. Extrapolating the mesh, from 16 and 32 points, changes that by 0.00 eV. Extrapolating the basis, by runs with harder PAW files and cutoffs of up to 260 eV on a coarser mesh, and by a remainder that is fitted to higher cutoffs in small cells, changes it by +0.10 eV. The numerical error is about ±0.06 eV, mostly from the basis.", "Spin–orbit coupling changes r²SCAN's gap by under 0.02 eV.", "The remaining notes are on the crystal's structure and ground state.", "Learned potentials relaxed some other structures of this formula and put them higher, and DFT didn't calculate them, so one may still be lower."]}, "run_times": {"this_property": ["G₀W₀@r²SCAN quasiparticle energies with their ground state, 5 runs (12 atoms): from 55 s (4 k-points, 505 bands, 100 eV screening cutoff) to 10 min (32 k-points, 505 bands, 100 eV screening cutoff) on 4 vCPUs (Intel Xeon), summing to 25 min.", "G₀W₀@r²SCAN quasiparticle energies with their ground state (12 atoms, 4 k-points, 1,963 bands, 260 eV screening cutoff): 4.9 min on 16 vCPUs (Intel Xeon).", "r²SCAN+SOC single point with band energies (12 atoms, 4×4×4 k-mesh, with a search for the band edges): 49 s on 16 vCPUs (Intel Xeon).", "Together these used 3.2 vCPU-hours."]}}